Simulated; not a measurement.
{"formula": "AsSe2", "space_group": "C2/m", "property": "band gap under pressure", "method": {"name": "r²SCAN+rVV10, from cells of slightly less and more volume with the shape and atoms relaxed, at 0 K", "program": "dft", "known_error": "In our tests of r²SCAN on nine mostly stiff crystals without moments, the gap's dE/d ln V was on average 1.0 eV from the measured one and its dE/dP 7 meV per GPa, though a soft crystal's error per GPa can be many times that."}, "notes": ["Its molecules, chains or layers are only weakly bound to one another, so the modulus, and any slope per GPa, is rough."], "caution": "Some of these results are doubtful; see the notes after them.", "values": {"gap_slope_with_pressure_meV_per_GPa": -59.2, "gap_slope_with_log_volume_eV": 1.29, "least_direct_gap_slope_with_log_volume_eV": null, "hydrostatic_bulk_modulus_GPa": 21.7}, "structure": {"cell": {"a": 14.973, "b": 3.851, "c": 5.711, "beta": 111.29}, "sites": [["As", "4i", 0.1567, 0, 0.0564], ["Se", "4i", 0.2096, 0, 0.7109], ["Se", "4i", 0.4726, 0, 0.1706]], "relaxed_in": "r²SCAN+rVV10", "starting_structure": "a calculated one from the Alexandria database"}, "ground_state": {"method": "r²SCAN+rVV10", "program": "dft", "energy_above_hull_meV_per_atom": 41, "band_gap_eV": 0.73, "magnetic_order": "none"}, "notes_on_the_results": {"notes": ["With 2% less and more volume (steps of 0.02 in ln V), and the shape and atoms relaxed, the pressure changes by +0.47 and −0.39 GPa, which is a bulk modulus of 21.7 GPa. Each 1% of volume changes a by 0.22%, b by 0.13% and c by 0.42%, and the angles too.", "The r²SCAN+rVV10 gap changes by −26 meV when squeezed and by +26 meV when stretched, so dE/d ln V is 1.29 eV and dE/dP is −59.2 meV per GPa.", "The least direct gap changes by −33 meV when squeezed and by +6 meV when stretched. Those make no single slope. The squeezed side alone gives a dE/d ln V of 1.66 eV and the stretched side 0.32, and neither counts as a result.", "Its elastic constants didn't settle whether the structure is mechanically stable, and these results are for it with its symmetry kept.", "The remaining notes are on the crystal's structure and ground state.", "Another structure of this formula, one from Alexandria in space group C2, lies 26 meV per atom below the crystal.", "At its size, the gap in r²SCAN+rVV10 is typically 20 to 40% too narrow, by our tests, and can be under half the real one."]}, "run_times": {"this_property": ["r²SCAN+rVV10 relaxation in a fixed cell, 9 runs (6 atoms, 240 k-points): from 6 s (1 step) to 14 s (4 steps) on 16 vCPUs (AMD EPYC), summing to 1.7 min.", "r²SCAN+rVV10 single point with band energies, 3 runs (6 atoms, bands at 79 k-points): from 12 s (196 k-points) to 20 s (200 k-points) on 4 vCPUs (AMD EPYC), summing to 46 s.", "Together these used 30 vCPU-minutes."]}}